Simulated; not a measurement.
{"formula": "CdCON2H4Cl2", "space_group": "P-1", "property": "point defect", "of": {"defect": "Si on N's site", "site_is_one_of": [["N", "2i", 0.2288, 0.8386, 0.4151], ["N", "2i", 0.4802, 0.0613, 0.8011]]}, "method": {"name": "HSE06 supercell at one k-point, with the atoms held where r²SCAN+rVV10 left them after a search in PBEsol, and corrected for its size", "program": "VASP 6.6.1, with our DFT code for the band gap and the permittivities, and pydefect 0.10.1 for the correction"}, "notes": ["Charges from +1 to −1 were calculated, in a supercell of 88 atoms whose images lie 10.4 Å apart. There, at one mean-value k-point, away from Γ, VASP relaxed twelve defect structures with PBEsol, and then, with r²SCAN+rVV10, the best at each charge that the defect held. A relaxation stops, often at its first step in the second functional, once it is predicted to gain under 4 meV more in the first or 8 meV in the second, and that gain is counted. One that runs out of steps may have up to 50 meV left. The size correction (after Kumagai and Oba) uses a static permittivity of 4.6 to 6.9 by axis.", "Only the nearest neighbours are listed, so longer bonds may be left out.", "The remaining notes are on the crystal's structure and ground state.", "The gap in r²SCAN+rVV10 is typically 20 to 30% too narrow, by our tests."], "caution": "Some of these results are doubtful; see the notes after them.", "values": {"host_band_gap_eV": 5.25, "stable_charges": [1, -1], "transition_levels": [{"charges": "+1/-1", "above_valence_band_eV": 3.28, "below_conduction_band_eV": 1.98}]}, "structure": {"cell": {"a": 3.739, "b": 8.072, "c": 9.648, "alpha": 76.63, "beta": 85.81, "gamma": 83.45}, "sites": [["Cd", "2i", 0.2633, 0.3823, 0.1828], ["C", "2i", 0.3221, 0.9713, 0.3135], ["O", "2i", 0.2145, 0.1228, 0.3245], ["N", "2i", 0.2288, 0.8386, 0.4151], ["N", "2i", 0.4802, 0.0613, 0.8011], ["H", "2i", 0.0828, 0.8579, 0.5041], ["H", "2i", 0.3343, 0.7182, 0.4134], ["H", "2i", 0.3727, 0.182, 0.801], ["H", "2i", 0.3698, 0.964, 0.8697], ["Cl", "2i", 0.19, 0.695, 0.9894], ["Cl", "2i", 0.2933, 0.5015, 0.6816]], "relaxed_in": "r²SCAN+rVV10", "starting_structure": "a measured one from the Crystallography Open Database"}, "ground_state": {"method": "r²SCAN+rVV10", "program": "our DFT code", "energy_above_hull_meV_per_atom": 11, "magnetic_order": "none"}, "notes_on_the_results": {"notes": ["VASP then ran HSE06 on three of the defect's structures and on the perfect cell, with the atoms held. Those are the states that were stable in r²SCAN or might become so, and the hybrid hasn't tested any other charge. The valence-band top is the perfect cell's highest level, moved by r²SCAN's step from its k-point to the true top, and the gap of 5.3 eV is HSE06's by our DFT code.", "As the Fermi level rises through the gap, the defect's charge goes from +1 to −1. (+1/−1) lies 3.28 eV above the valence-band top and 1.98 eV below the conduction-band bottom. It takes more than one electron at once (negative U), and there the charge 0 lies 0.39 eV higher.", "Counting from the valence-band top, the study from r²SCAN+rVV10's energies, in the same gap, has (+1/−1) at 3.18 eV.", "At a charge of −1, it has 2 H at 1.47 Å and 1 C at 1.88 Å, where N had 2 H at 1.01 Å and 1 C at 1.33 Å, and one Cd atom has moved 2.1 Å towards the defect's site. At a charge of +1, it has 2 H at 1.46 Å and 1 C at 1.88 Å, where N had 2 H at 1.01 Å and 1 C at 1.33 Å, and lies 0.8 Å off the site, and one H atom has moved 1.1 Å away from the defect's site.", "It didn't settle on every site, so a lower one may have been missed.", "HSE06 often makes so wide a gap too narrow, by a few tenths of an eV or, in the widest, by over 2 eV, so levels may lie further from one edge or both than is given, and one just inside the true gap may be missed."], "on_the_method": {"known_error": "Only two deep acceptors' levels were checked, which were 0.06 and 0.13 eV deeper than measured."}}, "run_times": {"this_property": ["Our DFT code, r²SCAN single point (22 atoms, 36 k-points): 17 s on 4 vCPUs (AMD EPYC).", "Our DFT code, r²SCAN single point (22 atoms, 144 k-points): 12 s on 16 vCPUs (AMD EPYC).", "Our DFT code, r²SCAN single point with band energies, 2 runs (22 atoms, 36 k-points): 7 s (bands at 29 k-points) and 14 s (bands at 131 k-points) on 16 vCPUs (AMD EPYC).", "Our DFT code, HSE06 single point with band energies (22 atoms, 20 k-points, bands at 2 k-points): 46 s on 16 vCPUs (AMD EPYC).", "Our DFT code, r²SCAN single point with band energies (22 atoms, 96 k-points, bands at 4 k-points): 9 s on 16 vCPUs (AMD EPYC).", "Our DFT code, r²SCAN DFPT Γ-point phonons, permittivity and Born charges with their ground state (22 atoms, 36 k-points, further k-points of its own for the field's response): 41 s on 16 vCPUs (AMD EPYC).", "pydefect, finite-size charge corrections, 15 runs: 2 to 3 s each on 4 vCPUs, summing to 36 s.", "Its runs, timed or not, include those on the perfect crystal, and the semilocal search for the defect's structures."]}}